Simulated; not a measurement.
{"series": "dissociative adsorption, as the site changes (reaction: AsH₃(g) → AsH₂* + H*; crystal: GaN; face: (10-10); cover of the other sites: none)", "what_changes": "the site", "about": "These values are gathered from the members' own records, and the series may have further members that aren't given here. A pair of members is compared in the methods that have both. The methods disagree on it if two put it in opposite orders, each by more than any stated margin, and it's otherwise too close to tell if one is within that margin. Signs are counted likewise. A percentage is null where the mean size is within the margin. Agreement between methods doesn't show that they're right.", "quantities": [{"quantity": "the barrier from the lowest earlier minimum on the surface to the saddle, in eV", "methods_and_checks": ["Plane-wave PAW DFT on slabs in the DFT code, with no zero-point terms. A learned potential proposed the structures, r²SCAN+rVV10 converged them, and any other method is a single point on those. This sort of step missed our check against measurements. Against 3 measured activation energies of hydrides' and HCl's sticking on Si(001) and Ge(001), with zero-point terms added and the lowest of our mechanisms for each, r²SCAN+rVV10 was off by 0.33 eV on average (98% of their mean size), and too low in each. On the same structures the error was 0.26 eV (77%) in HSE06-D3(BJ), 0.21 eV (62%) in rev-vdW-DF2, 0.19 eV (57%) in RPBE. An apparent activation energy of sticking is only a rough measure of the saddle's energy from the gas. RPBE has no dispersion term, so can put a state that dispersion binds, as it does a large adsorbed molecule, far too high. The methods' agreement is therefore also counted without it."], "members": [{"member": "at two bonded surface atoms (bare Ga and bare N)", "note": "Its own record lists a doubt.", "r²SCAN+rVV10": 0.76, "HSE06-D3(BJ)": 0.78, "rev-vdW-DF2": 0.72, "RPBE": 0.7, "ωB97M-V": 0.92}, {"member": "at two top atoms that face each other across a trough (bare Ga and bare N)", "r²SCAN+rVV10": 0.24, "HSE06-D3(BJ)": 0.23, "rev-vdW-DF2": 0.23, "RPBE": 0.25, "ωB97M-V": 0.35}], "agreement": {"margin": 0.03, "all methods but RPBE": {"on_each_member's_sign": {"agree": 2, "disagree": 0}, "on_each_pair's_order": {"agree": 1, "disagree": 0}}, "all methods": {"on_each_member's_sign": {"agree": 2, "disagree": 0}, "on_each_pair's_order": {"agree": 1, "disagree": 0}}, "HSE06-D3(BJ) against r²SCAN+rVV10": {"on_each_member's_sign": {"agree": 2, "disagree": 0}, "on_each_pair's_order": {"agree": 1, "disagree": 0}, "mean_difference": 0.005, "mean_absolute_difference_as_percent_of_the_mean_size": 3.0, "mean_absolute_difference_in_changes_between_members_as_percent_of_their_mean_size": 5.8}, "rev-vdW-DF2 against r²SCAN+rVV10": {"on_each_member's_sign": {"agree": 2, "disagree": 0}, "on_each_pair's_order": {"agree": 1, "disagree": 0}, "mean_difference": -0.025, "mean_absolute_difference_as_percent_of_the_mean_size": 5.0, "mean_absolute_difference_in_changes_between_members_as_percent_of_their_mean_size": 5.8}, "ωB97M-V against r²SCAN+rVV10": {"on_each_member's_sign": {"agree": 2, "disagree": 0}, "on_each_pair's_order": {"agree": 1, "disagree": 0}, "mean_difference": 0.135, "mean_absolute_difference_as_percent_of_the_mean_size": 27.0, "mean_absolute_difference_in_changes_between_members_as_percent_of_their_mean_size": 9.6}, "RPBE against r²SCAN+rVV10": {"on_each_member's_sign": {"agree": 2, "disagree": 0}, "on_each_pair's_order": {"agree": 1, "disagree": 0}, "mean_difference": -0.025, "mean_absolute_difference_as_percent_of_the_mean_size": 7.0, "mean_absolute_difference_in_changes_between_members_as_percent_of_their_mean_size": 13.5}}}, {"quantity": "the largest rise on the whole way from the reactants to the products, any desorption included, in eV", "methods_and_checks": ["Plane-wave PAW DFT on slabs in the DFT code, with no zero-point terms. A learned potential proposed the structures, r²SCAN+rVV10 converged them, and any other method is a single point on those. This sort of step missed our check against measurements. Against 3 measured activation energies of hydrides' and HCl's sticking on Si(001) and Ge(001), with zero-point terms added and the lowest of our mechanisms for each, r²SCAN+rVV10 was off by 0.33 eV on average (98% of their mean size), and too low in each. On the same structures the error was 0.26 eV (77%) in HSE06-D3(BJ), 0.21 eV (62%) in rev-vdW-DF2, 0.19 eV (57%) in RPBE. An apparent activation energy of sticking is only a rough measure of the saddle's energy from the gas. RPBE has no dispersion term, so can put a state that dispersion binds, as it does a large adsorbed molecule, far too high. The methods' agreement is therefore also counted without it."], "members": [{"member": "at two bonded surface atoms (bare Ga and bare N)", "note": "Its own record lists a doubt.", "r²SCAN+rVV10": 0.76, "HSE06-D3(BJ)": 0.78, "rev-vdW-DF2": 0.72, "RPBE": 0.7, "ωB97M-V": 0.92}, {"member": "at two top atoms that face each other across a trough (bare Ga and bare N)", "r²SCAN+rVV10": 0.24, "HSE06-D3(BJ)": 0.23, "rev-vdW-DF2": 0.23, "RPBE": 0.25, "ωB97M-V": 0.35}], "agreement": {"margin": 0.03, "all methods but RPBE": {"on_each_member's_sign": {"agree": 2, "disagree": 0}, "on_each_pair's_order": {"agree": 1, "disagree": 0}}, "all methods": {"on_each_member's_sign": {"agree": 2, "disagree": 0}, "on_each_pair's_order": {"agree": 1, "disagree": 0}}, "HSE06-D3(BJ) against r²SCAN+rVV10": {"on_each_member's_sign": {"agree": 2, "disagree": 0}, "on_each_pair's_order": {"agree": 1, "disagree": 0}, "mean_difference": 0.005, "mean_absolute_difference_as_percent_of_the_mean_size": 3.0, "mean_absolute_difference_in_changes_between_members_as_percent_of_their_mean_size": 5.8}, "rev-vdW-DF2 against r²SCAN+rVV10": {"on_each_member's_sign": {"agree": 2, "disagree": 0}, "on_each_pair's_order": {"agree": 1, "disagree": 0}, "mean_difference": -0.025, "mean_absolute_difference_as_percent_of_the_mean_size": 5.0, "mean_absolute_difference_in_changes_between_members_as_percent_of_their_mean_size": 5.8}, "ωB97M-V against r²SCAN+rVV10": {"on_each_member's_sign": {"agree": 2, "disagree": 0}, "on_each_pair's_order": {"agree": 1, "disagree": 0}, "mean_difference": 0.135, "mean_absolute_difference_as_percent_of_the_mean_size": 27.0, "mean_absolute_difference_in_changes_between_members_as_percent_of_their_mean_size": 9.6}, "RPBE against r²SCAN+rVV10": {"on_each_member's_sign": {"agree": 2, "disagree": 0}, "on_each_pair's_order": {"agree": 1, "disagree": 0}, "mean_difference": -0.025, "mean_absolute_difference_as_percent_of_the_mean_size": 7.0, "mean_absolute_difference_in_changes_between_members_as_percent_of_their_mean_size": 13.5}}}, {"quantity": "the saddle's energy from the gas, in eV", "methods_and_checks": ["Plane-wave PAW DFT on slabs in the DFT code, with no zero-point terms. A learned potential proposed the structures, r²SCAN+rVV10 converged them, and any other method is a single point on those. This sort of step missed our check against measurements. Against 3 measured activation energies of hydrides' and HCl's sticking on Si(001) and Ge(001), with zero-point terms added and the lowest of our mechanisms for each, r²SCAN+rVV10 was off by 0.33 eV on average (98% of their mean size), and too low in each. On the same structures the error was 0.26 eV (77%) in HSE06-D3(BJ), 0.21 eV (62%) in rev-vdW-DF2, 0.19 eV (57%) in RPBE. An apparent activation energy of sticking is only a rough measure of the saddle's energy from the gas. RPBE has no dispersion term, so can put a state that dispersion binds, as it does a large adsorbed molecule, far too high. The methods' agreement is therefore also counted without it."], "members": [{"member": "at two bonded surface atoms (bare Ga and bare N)", "note": "Its own record lists a doubt.", "r²SCAN+rVV10": -0.11, "HSE06-D3(BJ)": -0.23, "rev-vdW-DF2": -0.02, "RPBE": 0.45, "ωB97M-V": 0.06}, {"member": "at two top atoms that face each other across a trough (bare Ga and bare N)", "r²SCAN+rVV10": -0.63, "HSE06-D3(BJ)": -0.77, "rev-vdW-DF2": -0.5, "RPBE": 0.01, "ωB97M-V": -0.51}], "agreement": {"margin": 0.03, "all methods but RPBE": {"on_each_member's_sign": {"agree": 1, "disagree": 1}, "on_each_pair's_order": {"agree": 1, "disagree": 0}}, "all methods": {"on_each_member's_sign": {"agree": 0, "disagree": 1, "too_close_to_tell": 1}, "on_each_pair's_order": {"agree": 1, "disagree": 0}}, "HSE06-D3(BJ) against r²SCAN+rVV10": {"on_each_member's_sign": {"agree": 2, "disagree": 0}, "on_each_pair's_order": {"agree": 1, "disagree": 0}, "mean_difference": -0.13, "mean_absolute_difference_as_percent_of_the_mean_size": 35.1, "mean_absolute_difference_in_changes_between_members_as_percent_of_their_mean_size": 3.8}, "rev-vdW-DF2 against r²SCAN+rVV10": {"on_each_member's_sign": {"agree": 1, "disagree": 0, "too_close_to_tell": 1}, "on_each_pair's_order": {"agree": 1, "disagree": 0}, "mean_difference": 0.11, "mean_absolute_difference_as_percent_of_the_mean_size": 29.7, "mean_absolute_difference_in_changes_between_members_as_percent_of_their_mean_size": 7.7}, "ωB97M-V against r²SCAN+rVV10": {"on_each_member's_sign": {"agree": 1, "disagree": 1}, "on_each_pair's_order": {"agree": 1, "disagree": 0}, "mean_difference": 0.145, "mean_absolute_difference_as_percent_of_the_mean_size": 39.2, "mean_absolute_difference_in_changes_between_members_as_percent_of_their_mean_size": 9.6}, "RPBE against r²SCAN+rVV10": {"on_each_member's_sign": {"agree": 0, "disagree": 1, "too_close_to_tell": 1}, "on_each_pair's_order": {"agree": 1, "disagree": 0}, "mean_difference": 0.6, "mean_absolute_difference_as_percent_of_the_mean_size": 162.2, "mean_absolute_difference_in_changes_between_members_as_percent_of_their_mean_size": 15.4}}}, {"quantity": "the adsorption energy, in eV", "methods_and_checks": ["Plane-wave PAW DFT on slabs in the DFT code, with no zero-point terms. A learned potential proposed the structures, r²SCAN+rVV10 converged them, and any other method is a single point on those. This sort of step missed our check against measurements. Against 3 measured activation energies of hydrides' and HCl's sticking on Si(001) and Ge(001), with zero-point terms added and the lowest of our mechanisms for each, r²SCAN+rVV10 was off by 0.33 eV on average (98% of their mean size), and too low in each. On the same structures the error was 0.26 eV (77%) in HSE06-D3(BJ), 0.21 eV (62%) in rev-vdW-DF2, 0.19 eV (57%) in RPBE. An apparent activation energy of sticking is only a rough measure of the saddle's energy from the gas. RPBE has no dispersion term, so can put a state that dispersion binds, as it does a large adsorbed molecule, far too high. The methods' agreement is therefore also counted without it."], "members": [{"member": "at two bonded surface atoms (bare Ga and bare N)", "note": "Its own record lists a doubt.", "r²SCAN+rVV10": -0.87, "HSE06-D3(BJ)": -1.01, "rev-vdW-DF2": -0.73, "RPBE": -0.25, "ωB97M-V": -0.86}, {"member": "at two top atoms that face each other across a trough (bare Ga and bare N)", "r²SCAN+rVV10": -0.87, "HSE06-D3(BJ)": -1.01, "rev-vdW-DF2": -0.73, "RPBE": -0.25, "ωB97M-V": -0.86}], "agreement": {"margin": 0.03, "all methods but RPBE": {"on_each_member's_sign": {"agree": 2, "disagree": 0}, "on_each_pair's_order": {"agree": 0, "disagree": 0, "too_close_to_tell": 1}}, "all methods": {"on_each_member's_sign": {"agree": 2, "disagree": 0}, "on_each_pair's_order": {"agree": 0, "disagree": 0, "too_close_to_tell": 1}}, "HSE06-D3(BJ) against r²SCAN+rVV10": {"on_each_member's_sign": {"agree": 2, "disagree": 0}, "on_each_pair's_order": {"agree": 0, "disagree": 0, "too_close_to_tell": 1}, "mean_difference": -0.14, "mean_absolute_difference_as_percent_of_the_mean_size": 16.1, "mean_absolute_difference_in_changes_between_members_as_percent_of_their_mean_size": null}, "rev-vdW-DF2 against r²SCAN+rVV10": {"on_each_member's_sign": {"agree": 2, "disagree": 0}, "on_each_pair's_order": {"agree": 0, "disagree": 0, "too_close_to_tell": 1}, "mean_difference": 0.14, "mean_absolute_difference_as_percent_of_the_mean_size": 16.1, "mean_absolute_difference_in_changes_between_members_as_percent_of_their_mean_size": null}, "ωB97M-V against r²SCAN+rVV10": {"on_each_member's_sign": {"agree": 2, "disagree": 0}, "on_each_pair's_order": {"agree": 0, "disagree": 0, "too_close_to_tell": 1}, "mean_difference": 0.01, "mean_absolute_difference_as_percent_of_the_mean_size": 1.1, "mean_absolute_difference_in_changes_between_members_as_percent_of_their_mean_size": null}, "RPBE against r²SCAN+rVV10": {"on_each_member's_sign": {"agree": 2, "disagree": 0}, "on_each_pair's_order": {"agree": 0, "disagree": 0, "too_close_to_tell": 1}, "mean_difference": 0.62, "mean_absolute_difference_as_percent_of_the_mean_size": 71.3, "mean_absolute_difference_in_changes_between_members_as_percent_of_their_mean_size": null}}}, {"quantity": "the reaction energy, in eV", "methods_and_checks": ["Plane-wave PAW DFT on slabs in the DFT code, with no zero-point terms. A learned potential proposed the structures, r²SCAN+rVV10 converged them, and any other method is a single point on those. This sort of step missed our check against measurements. Against 3 measured activation energies of hydrides' and HCl's sticking on Si(001) and Ge(001), with zero-point terms added and the lowest of our mechanisms for each, r²SCAN+rVV10 was off by 0.33 eV on average (98% of their mean size), and too low in each. On the same structures the error was 0.26 eV (77%) in HSE06-D3(BJ), 0.21 eV (62%) in rev-vdW-DF2, 0.19 eV (57%) in RPBE. An apparent activation energy of sticking is only a rough measure of the saddle's energy from the gas. RPBE has no dispersion term, so can put a state that dispersion binds, as it does a large adsorbed molecule, far too high. The methods' agreement is therefore also counted without it."], "members": [{"member": "at two bonded surface atoms (bare Ga and bare N)", "note": "Its own record lists a doubt.", "r²SCAN+rVV10": -2.55, "HSE06-D3(BJ)": -2.75, "rev-vdW-DF2": -2.36, "RPBE": -1.9, "ωB97M-V": -2.62}, {"member": "at two top atoms that face each other across a trough (bare Ga and bare N)", "r²SCAN+rVV10": -2.01, "HSE06-D3(BJ)": -2.21, "rev-vdW-DF2": -1.83, "RPBE": -1.4, "ωB97M-V": -2.04}], "agreement": {"margin": 0.03, "all methods but RPBE": {"on_each_member's_sign": {"agree": 2, "disagree": 0}, "on_each_pair's_order": {"agree": 1, "disagree": 0}}, "all methods": {"on_each_member's_sign": {"agree": 2, "disagree": 0}, "on_each_pair's_order": {"agree": 1, "disagree": 0}}, "HSE06-D3(BJ) against r²SCAN+rVV10": {"on_each_member's_sign": {"agree": 2, "disagree": 0}, "on_each_pair's_order": {"agree": 1, "disagree": 0}, "mean_difference": -0.2, "mean_absolute_difference_as_percent_of_the_mean_size": 8.8, "mean_absolute_difference_in_changes_between_members_as_percent_of_their_mean_size": 0.0}, "rev-vdW-DF2 against r²SCAN+rVV10": {"on_each_member's_sign": {"agree": 2, "disagree": 0}, "on_each_pair's_order": {"agree": 1, "disagree": 0}, "mean_difference": 0.185, "mean_absolute_difference_as_percent_of_the_mean_size": 8.1, "mean_absolute_difference_in_changes_between_members_as_percent_of_their_mean_size": 1.9}, "ωB97M-V against r²SCAN+rVV10": {"on_each_member's_sign": {"agree": 2, "disagree": 0}, "on_each_pair's_order": {"agree": 1, "disagree": 0}, "mean_difference": -0.05, "mean_absolute_difference_as_percent_of_the_mean_size": 2.2, "mean_absolute_difference_in_changes_between_members_as_percent_of_their_mean_size": 7.4}, "RPBE against r²SCAN+rVV10": {"on_each_member's_sign": {"agree": 2, "disagree": 0}, "on_each_pair's_order": {"agree": 1, "disagree": 0}, "mean_difference": 0.63, "mean_absolute_difference_as_percent_of_the_mean_size": 27.6, "mean_absolute_difference_in_changes_between_members_as_percent_of_their_mean_size": 7.4}}}]}